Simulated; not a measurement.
{"formula": "RbCu2CrS4", "space_group": "Ama2", "property": "plasma frequency and Fermi velocity", "method": {"name": "r²SCAN", "program": "The DFT code and BoltzTraP2 26.3.1", "known_error": "In our tests on 28 metals, its plasma frequencies missed the measured ones by 13% in the median and were mostly too high, most of all in the magnets Fe and FeSn, at 1.7 and 2.6 times the measured."}, "notes": ["BoltzTraP2 interpolated the bands from 268 irreducible k-points. The sums over the Fermi surface are at 300 K, without spin–orbit coupling. The plasma frequency is Drude's, unscreened. All electrons are taken to have one mean free path λ, which isn't calculated. Correlations that make electrons heavier are left out.", "These are the figures of the magnetic order that is given, and can change much with that order.", "The remaining notes are on the crystal's structure and ground state.", "Without a U, r²SCAN can turn an insulating sulfide or selenide with moments into a metal, as r²SCAN did GaV₄S₈ in our tests, though most such metals had no gap in HSE06 either.", "r²SCAN can give a metal moments that are too large, or that the real one lacks, and can choose the wrong order."], "structure": {"cell": {"a": 7.355, "b": 18.321, "c": 5.411}, "sites": [["Rb", "4b", 0.25, 0.1832, 0], ["Cu", "4a", 0, 0, 0.2688], ["Cu", "4b", 0.25, 0.3958, 0.2472], ["Cr", "4b", 0.25, 0.3914, 0.7475], ["S", "4b", 0.25, 0.2987, 0.5084], ["S", "4b", 0.25, 0.491, 0.5194], ["S", "8c", 0.0106, 0.3934, 0.9811]], "relaxed_in": "r²SCAN", "starting_structure": "a calculated one from the Open Quantum Materials Database"}, "values": {"plasma_frequency_eV": 1.07, "rms_fermi_velocity_1e5_m_per_s": 1.85, "resistivity_times_mean_free_path_1e-16_ohm_m2": 85.8, "lowest_plasma_frequency_eV": 0.38, "highest_plasma_frequency_eV": 1.61, "resistivity_times_mean_free_path_along_best_axis_1e-16_ohm_m2": 43.6, "resistivity_times_mean_free_path_along_worst_axis_1e-16_ohm_m2": 450, "spin_polarisation_of_current_percent": 100}, "ground_state": {"method": "r²SCAN", "program": "dft", "energy_above_hull_meV_per_atom": 31, "magnetic_order": "ferromagnetic"}, "notes_on_the_results": {"notes": ["The plasma frequency is 1.61 eV along c, 0.84 along a and 0.38 along b, with a root mean square of 1.07.", "The resistivity times λ is 43.6 × 10⁻¹⁶ Ω m² along c, 102 along a and 450 along b, with a harmonic mean of 85.8.", "The mean plasma frequency is 1.07 eV for the majority spin and 0.00 eV for the minority spin, which add in squares. In these sums the two spins have 0.29 and 0.00 states per eV and atom. With one relaxation time, the current's spin polarisation is 100%, in favour of the majority spin."]}, "run_times": {"this_property": ["r²SCAN single point with band energies, 5 runs (16 atoms, 320 k-points, spin-polarised): from 32 s (bands at 42 k-points) to 1.7 min (bands at 268 k-points) on 16 vCPUs (AMD EPYC), summing to 5.8 min.", "BoltzTraP2, band interpolation and Boltzmann transport, 3 runs (16 atoms, 10 bands): from 2 s (42 irreducible k-points) to 3 s (268 irreducible k-points) on 4 vCPUs (Intel Xeon), summing to 7 s.", "Together these used 94 vCPU-minutes."]}}